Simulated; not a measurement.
{"formula": "CaMn2O6", "space_group": "C2/m", "property": "dielectric response", "method": {"name": "r²SCAN+U (U = 1.7 eV on Mn) finite displacements for the vibrations and the Born charges, by forces and Berry phases, and HSE06 perturbation theory for the electronic permittivity, at 0 K, in its magnetic order", "program": "dft", "known_error": "In our tests of this method on magnetic insulators in which HSE06 gave a value, most of them with a U, the electronic permittivity was typically 5% from the measured one (12 crystals, whose mean errors reached 10%), and the static one typically 7% (15, many measured at room temperature, whose mean errors reached 21%)."}, "notes": ["Perturbation theory here doesn't take r²SCAN with spin, so the electronic permittivity is HSE06's, on the same structure.", "The indices and the reflectance, at normal incidence, hold well below the gap and above the vibrations, and the polarisability is by Clausius and Mossotti's relation. A single permittivity is a mean over directions, and the single index and the reflectance follow from the mean electronic permittivity. The principal indices are listed lowest first, and the birefringence is their spread.", "Tensors have x along a and y in the plane of a and b, and a Born tensor is that of the atom at its site's listed position, with a row for each direction of the field. An element's sites are numbered in the structure's order.", "The listed frequencies are harmonic, at Γ and transverse, with each degenerate set given once. Stability away from Γ wasn't calculated.", "The remaining notes are on the crystal's structure and ground state.", "In our tests on oxides, the gap in r²SCAN with a U missed measured ones by 0.5 eV on average, and was about as often too wide as too narrow.", "r²SCAN+U can choose the wrong magnetic order, or give one to a crystal that really has none."], "caution": "Some of these results are doubtful; see the notes after them.", "structure": {"cell": {"a": 4.717, "b": 8.885, "c": 5.057, "beta": 90.49}, "sites": [["Ca", "2a", 0, 0, 0], ["Mn", "4h", 0, 0.3445, 0.5], ["O", "4i", 0.387, 0, 0.7169], ["O", "8j", 0.1573, 0.1782, 0.315]], "relaxed_in": "r²SCAN+U (U = 1.7 eV on Mn)", "starting_structure": "a calculated one from the Open Quantum Materials Database"}, "values": {"static_permittivity": 14.9, "electronic_permittivity": 7.4, "ionic_permittivity": 7.52, "refractive_index": 2.72, "principal_refractive_indices": [1.881, 2.414, 3.582], "birefringence": 1.701, "reflectance_below_the_gap": 0.214, "electronic_polarisability_Å3_per_formula_unit": 17.2, "static_permittivity_tensor": [[17.3, 0, -3.2], [0, 18.3, 0], [-3.2, 0, 9.13]], "electronic_permittivity_tensor": [[12.2, 0, -2.41], [0, 5.83, 0], [-2.41, 0, 4.21]], "born_charges_e": [{"site": "Ca", "mean": 2.64, "tensor": [[1.89, 0, -1.25], [0, 1.89, 0], [0.02, 0, 4.13]]}, {"site": "Mn", "mean": 3.25, "tensor": [[2.51, 0, 3.42], [0, 6.87, 0], [-0.09, 0, 0.37]]}, {"site": "O1", "mean": -1.87, "tensor": [[-0.61, 0, -0.16], [0, -3.82, 0], [0.42, 0, -1.17]]}, {"site": "O2", "mean": -1.35, "tensor": [[-1.42, 0.15, -1.32], [0.1, -1.99, -0.27], [-0.17, -0.12, -0.63]]}], "infrared_active_frequencies_cm-1": [157, 208, 215, 273, 310, 361, 457, 498, 513, 541, 591, 609], "permittivity_that_each_adds": [0.73, 0.05, 0.88, 1.78, 0.47, 0.03, 1.09, 1.88, 0.44, 0.01, 0.14, 0.0], "other_optical_frequencies_cm-1": [216, 222, 261, 334, 338, 424, 497, 507, 509, 590, 626, 682], "highest_polar_longitudinal_frequency_cm-1": 774}, "ground_state": {"method": "r²SCAN+U", "program": "dft", "energy_above_hull_meV_per_atom": 176, "magnetic_order": "antiferromagnetic", "kind_of_order_is_decided_in_this_method": false}, "notes_on_the_results": {"notes": ["For one entry of the Born tensor of the site Mn, r²SCAN+U gives 3.42 e and HSE06 gives 5.83 e. So large a difference is rare in our runs, and either calculation's Born charges may be far off, as may any figure that rests on them.", "Of the 7.52 that the ions add to the mean permittivity, 1.88 comes from the vibration at 498 cm⁻¹ (kinetic energy 77% O and 21% Mn), 1.78 from that at 273 cm⁻¹ (87% O and 13% Mn) and 1.09 from that at 457 cm⁻¹ (63% O and 36% Mn). The lowest vibration that adds 0.1 or more is at 157 cm⁻¹ (75% Ca and 17% O), and adds 0.73. The polar vibrations' mean frequency, weighted by what each adds and taken over inverse squares, is 283 cm⁻¹.", "The lowest optical vibration's kinetic energy is 75% Ca and 17% O, and the highest one's 97% O.", "Where the gap without exact exchange is narrow or closed, as it is here, HSE06's electronic permittivity can be far off.", "The structure's symmetry forbids piezoelectricity.", "A comparison in PBEsol, with a U of 3.9 eV on Mn, on the crystal relaxed again, gave no result. In PBEsol+U the least direct gap is only 0.20 eV, under our limit of 0.3 eV, below which the response to a field may not be converged. That relaxation, and any run in PBEsol with phonons or Berry phases, count in this record's times, but not in its values.", "The remaining notes are on the crystal's structure and ground state.", "The crystal's relaxation began in space group P-31m with 9 atoms in the primitive cell, and didn't keep that symmetry.", "The magnetic order is undecided, since the states that were compared may fill their orbitals differently.", "Against the structure on which the magnetic orders were first compared, the lowest one's relaxation strains the crystal by up to 4.7% and shifts atoms by up to 0.19 Å."]}, "run_times": {"this_property": ["r²SCAN+U finite-difference Γ-point phonons with their ground state (18 atoms, 180 k-points, spin-polarised): 9.8 min on 16 vCPUs (Intel Xeon).", "r²SCAN+U single point with Berry-phase polarisation, 16 runs (18 atoms, 320 k-points, spin-polarised): 30 s to 2.9 min each on 16 vCPUs (Intel Xeon), summing to 26 min.", "HSE06 single point (18 atoms, 48 k-points, spin-polarised): 49 s on 16 vCPUs (Intel Xeon).", "HSE06 DFPT permittivity and Born charges with their ground state (18 atoms, 48 k-points, further k-points of its own for the field's response, spin-polarised): 11 min on 32 vCPUs (Intel Xeon).", "PBEsol+U single point, 12 runs (18 atoms, spin-polarised): from 8 s (36 k-points, light settings) to 28 s (48 k-points) on 4 vCPUs (Intel Xeon), summing to 3.5 min.", "PBEsol+U single point, 2 runs (18 atoms, spin-polarised): 10 s (180 k-points) and 25 s (256 k-points) on 16 vCPUs (Intel Xeon).", "PBEsol+U search for the lowest filling of the orbitals, 2 runs (18 atoms, 12 k-points, spin-polarised, light settings): 6 to 7 s each on 4 vCPUs (Intel Xeon).", "PBEsol+U relaxation (18 atoms, 90 k-points, spin-polarised, 8 steps): 22 s on 16 vCPUs (Intel Xeon).", "PBEsol+U single point with band energies, 3 runs (18 atoms, 180 k-points, spin-polarised): from 7 s (bands at 10 k-points) to 37 s (bands at 203 k-points) on 16 vCPUs, summing to 53 s.", "Together these used 16 vCPU-hours."]}}